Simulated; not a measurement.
{"formula": "YZr2Nb", "space_group": "P4/mmm", "property": "electric field gradients and quadrupole couplings", "method": {"name": "r²SCAN", "program": "dft", "known_error": "In our tests on 74 crystals, 83 quadrupole couplings of various elements lay typically 10% from the measured ones, and within 25% four times in five, though small ones can be far off."}, "notes": ["The gradients are for atoms at rest. Vzz is the tensor's principal value of largest size. A coupling is the size of eQVzz/h, for the isotope's tabulated quadrupole moment Q (Stone, IAEA, INDC(NDS)-0833, 2021)."], "caution": "Some of these results are doubtful; see the notes after them.", "values": {"sites": {"Y": {"Vzz_1e21_V_per_m2": -6.77, "asymmetry": 0.0}, "Zr": {"Vzz_1e21_V_per_m2": 6.29, "asymmetry": 0.0, "isotope": "91Zr", "quadrupole_coupling_size_MHz": 26.8, "highest_NQR_line_MHz": 8.03}, "Nb": {"Vzz_1e21_V_per_m2": 5.23, "asymmetry": 0.0, "Vzz_axis": "along c", "isotope": "93Nb", "quadrupole_coupling_size_MHz": 40.5, "highest_NQR_line_MHz": 6.75}}}, "structure": {"cell": {"a": 3.591, "c": 7.468}, "sites": [["Y", "1a", 0, 0, 0], ["Zr", "2h", 0.5, 0.5, 0.2992], ["Nb", "1b", 0, 0, 0.5]], "relaxed_in": "r²SCAN", "starting_structure": "a calculated one from the Alexandria database"}, "ground_state": {"method": "r²SCAN", "program": "dft", "energy_above_hull_meV_per_atom": 140, "magnetic_order": "none"}, "notes_on_the_results": {"notes": ["By Löwdin's projections, Nb's d orbitals hold 4.51 electrons, and dxy + dx²−y² − (dxz + dyz)/2 − dz² is +0.07, with z along the axis of Vzz. These counts move charge from anions to cations, so they compare only between sites with like neighbours, and to about 0.03 electron. A positive imbalance makes Vzz more positive, but uneven p orbitals, which aren't counted, often outweigh it.", "At Y and Zr, a coarser mesh of k-points may change the gradient by up to a quarter, or by 0.04 × 10²¹ V/m² where it is small."]}, "run_times": {"this_property": ["r²SCAN single point with electric field gradients (4 atoms, 10,240 k-points): 16 s on 16 vCPUs (Intel Xeon).", "r²SCAN single point with electric field gradients (4 atoms, 4,046 k-points): 15 s on 4 vCPUs (AMD EPYC).", "r²SCAN single point (4 atoms, 2,250 k-points): 14 s on 4 vCPUs (Intel Xeon).", "Together these used 6.2 vCPU-minutes."]}}